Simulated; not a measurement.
{"formula": "Ti2O3F", "space_group": "Pnnm", "property": "band gap and magnetic moments under pressure", "method": {"name": "r²SCAN+U (U = 1.4 eV on Ti), from cells of slightly less and more volume with the shape and atoms relaxed, at 0 K", "program": "dft", "known_error": "In our tests of r²SCAN on nine mostly stiff crystals without moments, the gap's dE/d ln V was on average 1.0 eV from the measured one and its dE/dP 7 meV per GPa, though a soft crystal's error per GPa can be many times that, and those tests say nothing of a magnet's slopes."}, "notes": ["The remaining notes are on the crystal's structure and ground state.", "r²SCAN+U can choose the wrong magnetic order, or give one to a crystal that really has none."], "caution": "The crystal's structure or ground state is in some doubt; see the notes after the results.", "structure": {"cell": {"a": 4.742, "b": 9.047, "c": 2.959}, "sites": [["Ti", "4g", 0.3378, 0.3688, 0], ["O", "2a", 0, 0, 0], ["O", "4g", 0.3516, 0.7604, 0], ["F", "2c", 0, 0.5, 0]], "relaxed_in": "r²SCAN+U (U = 1.4 eV on Ti)", "starting_structure": "a calculated one from the Alexandria database"}, "values": {"gap_slope_with_pressure_meV_per_GPa": -10.8, "gap_slope_with_log_volume_eV": 2.34, "least_direct_gap_slope_with_log_volume_eV": 1.38, "log_moment_slope_with_log_volume": 1.6, "hydrostatic_bulk_modulus_GPa": 216}, "ground_state": {"method": "r²SCAN+U", "program": "dft", "energy_above_hull_meV_per_atom": 22, "band_gap_eV": 0.58, "magnetic_order": "antiferromagnetic"}, "notes_on_the_results": {"notes": ["With 2% less and more volume (steps of 0.02 in ln V), and the shape and atoms relaxed, in the same magnetic order, the pressure changes by +4.50 and −4.15 GPa, which is a bulk modulus of 216 GPa. Each 1% of volume changes a by 0.27%, b by 0.38% and c by 0.35%.", "The r²SCAN+U gap changes by −49 meV when squeezed and by +45 meV when stretched, so dE/d ln V is 2.34 eV and dE/dP is −10.8 meV per GPa.", "The least direct gap changes by −29 meV when squeezed and by +27 meV when stretched, so its dE/d ln V is 1.38 eV and its dE/dP is −6.4 meV per GPa.", "The integral of the spin density's size, which is 0.13 μB per atom, changes by −3.24% when squeezed and by +3.15% when stretched, so d ln m/d ln V is 1.60.", "The remaining notes are on the crystal's structure and ground state.", "Where a spin is spread over several atoms, as here, the gap in r²SCAN+U was mostly from a tenth to nearly all of HSE06's in our tests."]}, "run_times": {"this_property": ["r²SCAN+U relaxation in a fixed cell, 7 runs (24 atoms, 150 k-points, spin-polarised): from 14 s (1 step) to 41 s (4 steps) on 16 vCPUs, summing to 3.6 min.", "r²SCAN+U single point with band energies, 3 runs (24 atoms, 150 k-points, bands at 62 k-points, spin-polarised): 19 to 28 s each on 16 vCPUs (AMD EPYC), summing to 67 s.", "Together these used 76 vCPU-minutes."]}}